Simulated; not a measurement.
{"formula": "C18H12N2NiS2", "space_group": "P2_1/c", "property": "orbital make-up of the electronic states", "method": {"name": "r²SCAN+rVV10, with Löwdin's projections of the states", "program": "our DFT code", "known_error": "In our tests on 61 crystals, our DFT code and VASP agreed within 0.05 eV on a centre and 1 point on a share nine times in ten, but another choice of orbitals often changes a share by 10 to 60% of itself, and typically moves a centre by 0.1 eV, or by 0.3 for an early metal's d and 0.7 for a metal's p."}, "notes": ["Our DFT code projects the states on free atoms' orbitals, made orthogonal by Löwdin's method, and our own script averages over energy, so counts and shares are approximate.", "A shell's centre is the mean energy of the middle 80% of its filled states, over all its element's atoms, and its marks are the means around their 10% and 90% points. Its count includes its share of the bonds, so a formally empty shell has one too.", "Energies are from the valence-band top, and states are counted down to −12 eV. A shell may have gaps between its marks, so its centre is a mean and needn't be a level. Weight in a distant band can pull a mark far out, and the centre too.", "The shares of the highest filled and the lowest empty state are means over any states that are degenerate with them. Those within 0.3 eV can differ, since a flatter band nearby can outweigh that state.", "The rest of the states lies in shells that aren't named, such as most elements' outer s, or in no orbital, as between the atoms. Most metals' empty p shells aren't projected on, so their neighbours' counts and shares take in part of that weight.", "The remaining notes are on the crystal's structure and ground state.", "Without a U, the gap in r²SCAN+rVV10 of a compound with moments on an open d shell can be several times too narrow.", "r²SCAN+rVV10 can choose the wrong magnetic order, or give one to a crystal that really has none."], "caution": "Some of these results are doubtful; see the notes after them.", "structure": {"cell": {"a": 3.617, "b": 14.751, "c": 12.673, "beta": 91.78}, "sites": [["N", "4e", 0.0721, 0.1143, 0.0892], ["H", "4e", 0.0266, 0.1875, 0.7897], ["H", "4e", 0.21, 0.6693, 0.8962], ["H", "4e", 0.1911, 0.6977, 0.5176], ["H", "4e", 0.3321, 0.2131, 0.4254], ["H", "4e", 0.3007, 0.0522, 0.6643], ["H", "4e", 0.3658, 0.5664, 0.029], ["Ni", "2a", 0, 0, 0], ["C", "4e", 0.0433, 0.2425, 0.7332], ["C", "4e", 0.0737, 0.6936, 0.4379], ["C", "4e", 0.0865, 0.7323, 0.869], ["C", "4e", 0.2066, 0.1745, 0.2645], ["C", "4e", 0.2271, 0.1042, 0.1879], ["C", "4e", 0.3522, 0.1594, 0.3675], ["C", "4e", 0.4149, 0.0216, 0.2134], ["C", "4e", 0.4468, 0.51, 0.1842], ["C", "4e", 0.482, 0.5781, 0.1077], ["S", "4e", 0.4815, 0.5579, 0.6141]], "relaxed_in": "r²SCAN+rVV10", "starting_structure": "a measured one from the Crystallography Open Database"}, "values": {"filled_shells": {"N 2p": {"electrons_per_atom": 3.3, "centre_eV": -5.88, "lower_mark_eV": -9.3, "upper_mark_eV": -3.0}, "H 1s": {"electrons_per_atom": 0.6, "centre_eV": -7.22, "lower_mark_eV": -10.1, "upper_mark_eV": -4.8}, "Ni 3d": {"electrons_per_atom": 8.4, "centre_eV": -2.42, "lower_mark_eV": -4.7, "upper_mark_eV": -1.1}, "C 2p": {"electrons_per_atom": 2.6, "centre_eV": -6.13, "lower_mark_eV": -9.8, "upper_mark_eV": -2.6}, "S 3p": {"electrons_per_atom": 4.4, "centre_eV": -3.18, "lower_mark_eV": -6.4, "upper_mark_eV": -0.7}}, "shares_within_0.3_eV_of_the_valence_band_top_percent": {"S 3p": 55, "C 2p": 26, "Ni 3d": 16, "N 2p": 1, "the rest": 2}, "shares_within_0.3_eV_of_the_conduction_band_bottom_percent": {"C 2p": 63, "Ni 3d": 19, "N 2p": 9, "S 3p": 4, "the rest": 4}, "shares_of_the_highest_filled_state_percent": {"S 3p": 54, "C 2p": 31, "Ni 3d": 14, "the rest": 1}, "shares_of_the_lowest_empty_state_percent": {"C 2p": 69, "Ni 3d": 18, "N 2p": 8, "S 3p": 2, "the rest": 4}, "other_spins_edge_below_the_valence_band_top_eV": 0.56, "other_spins_edge_above_the_conduction_band_bottom_eV": 0.28, "top_and_bottom_have_opposite_spins": true}, "ground_state": {"method": "r²SCAN+rVV10", "program": "our DFT code", "energy_above_hull_meV_per_atom": 180, "magnetic_order": "ferromagnetic", "kind_of_order_is_decided_in_this_method": false}, "notes_on_the_results": {"notes": ["What a shell has below the lowest energy that is counted, as in the 2s bands of N, O and F, is left out, so its count can be short. That limit may run through a band here, so the marks and centres of H 1s may depend on it.", "The remaining notes are on the crystal's structure and ground state.", "Its volume ends 5% smaller than in the measured structure from which it began. The calculation leaves out thermal and zero-point expansion.", "The magnetic order is undecided, since the lowest states are too close to rank with confidence.", "The gap depends on the order: in r²SCAN+rVV10 and on the same k-points, another state, with opposed spins and no net moment, has a gap that is 0.08 eV wider."]}, "run_times": {"this_property": ["Our DFT code, r²SCAN+rVV10 single point with density of states (70 atoms, 72 k-points, 300-point k-mesh for the density of states, spin-polarised): 8.4 min on 16 vCPUs (AMD EPYC)."]}}